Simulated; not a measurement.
{"material": "amorphous Hf₁O₁.₇₁N₀.₁₉ on InGaAs₂", "family": "amorphous insulators on silicon, germanium and other cubic channels", "design": {"channel": "InGaAs2", "host": "Hf", "guest": null, "share": 0.4, "nitrogen": 0.1}, "what": "one periodic stack of amorphous Hf₁O₁.₇₁N₀.₁₉ and InGaAs₂(001), with two interfaces", "formula": "Ga24Hf48In24As40N10O93", "method": "A stack is periodic, with two abrupt interfaces on InGaAs₂(001), and has no native oxide, interlayer, hydrogen or fixed charge. Both of the channel's faces end in Ga and In. The insulator has just enough extra anions to take the electrons of the faces' cut bonds. The channel is an unstrained, ordered cell of eight atoms, and not a random alloy. The insulator was melted and quenched between the faces by the learned potential PET-MAD, with every mass set to 25 u, under restraints that keep the channel whole, its back bonds free of anions, the anions apart and the film unpolarised. Then r²SCAN relaxed it for up to about eight steps at one k-point, with the channel's inner planes held, and lined up the two sides by the potentials at their atoms. The insulator's edges are medians over 6 cells of the glass alone, which PET-MAD quenched and r²SCAN relaxed. They are from PBE0 with 1/ε∞ of exact exchange, in one snapshot of PET-MAD's zero-point and 300 K vibrations. The channel's edges are HSE06's at r²SCAN's lattice, with the valence edge raised as spin–orbit coupling raises r²SCAN's. The code is our DFT code, but for the channel's lattice and spin–orbit shift and the glass's ε∞, which are VASP's.", "check_against_measurements": {"summary": "This method failed its check, against internal photoemission from one group on 12 channels and photoemission from seven groups on silicon. Between channels, a change in the insulator's conduction edge over the channel's valence edge was 0.68 eV off (root mean square), where 0.5 was allowed and predicting no change gives 0.70. A change of insulator was 0.69 eV off for electrons, against 0.64, and 0.87 for holes, against 0.92. Without silica, both were about twice as far off as predicting no change. Against internal photoemission, the conduction edges of insulators other than silica lay 0.5 eV too low on silicon, on average, and 0.5 eV too high on germanium. Barriers for holes were 0.7 eV too high on average, and Al₂O₃'s and HfO₂'s on silicon 0.9 to 2.3 eV too high. Nine of the alloy channels weren't compared, SiGe among them. The channel's gap, which the barrier for electrons subtracts, is unchecked, as are the density, the permittivity and the bonds.", "properties": {}}, "caveats": ["The potential feels no long-range field, and it sets where the ions near the interface end up, and so the interface's dipole. Melting eight pairs again in r²SCAN moved their mean barriers by up to 0.7 eV, and the standard errors leave that out.", "A stack has a gap if r²SCAN gives it over 0.3 eV at its one k-point. The others are averaged in, and the mean is unsound if they are the majority.", "By our own rule, a cell is partly crystallised if its cations' strongest Bragg peak is over half a perfect crystal's. Glassy ones have 0.15 to 0.4 of it, and some lie between.", "The hybrid's gaps of these glasses can miss those of real films by about 2 eV either way. Silica's is 9.9 eV against a measured 8.9 (Afanas'ev and Stesmans, 2000)."], "against_photoemission": "This very pair wasn't compared. In the check's HfO₂ on InGaAs₂, the insulator's conduction edge over the channel's valence edge is within 0.1 eV of one group's measured value, and the barrier for holes is 0.55 eV above what follows from that group's gap of the insulator. Nitrogen moves the valence edge, and this design may miss by another amount.", "this_stack": {"electron_barrier_ev": 2.684, "hole_barrier_ev": 2.093, "r2scan_gap_at_one_k_point_ev": 1.521}, "mean_of_all_stacks": {"electron_barrier_ev": 2.69, "hole_barrier_ev": 2.085, "percent_with_a_gap": 100.0}, "partly_crystallised": false, "strongest_bragg_peak_of_the_cations": 0.38, "mean_atom_of_the_channel_faces": {"bonds_to_insulator_anions": 2.0, "bonds_to_insulator_cations": 0.062, "bonds_along_the_face": 0.0, "share_with_under_four_bonds": 0.0}, "largest_force_left_ev_angstrom": 0.068, "quench_ps": 13.8, "structure_from_learned_potential": {"lattice_angstrom": [[11.782, 0.0, 0.0], [0.0, 11.782, 0.0], [0.0, 0.0, 31.033]], "sites_fractional": [["Ga", 0.027, 0.0145, 0.4744], ["In", 0.2409, 0.2289, 0.4743], ["Ga", 0.0418, 0.5459, 0.4823], ["In", 0.2738, 0.7534, 0.476], ["Ga", 0.4896, 0.974, 0.4725], ["In", 0.7098, 0.218, 0.4833], ["Ga", 0.513, 0.5177, 0.4622], ["In", 0.7557, 0.7412, 0.4715], ["As", 0.1109, 0.3762, 0.4334], ["As", 0.3912, 0.1243, 0.4267], ["As", 0.1218, 0.8716, 0.4285], ["As", 0.3822, 0.6296, 0.4198], ["As", 0.6206, 0.3659, 0.4268], ["As", 0.8859, 0.1353, 0.4343], ["As", 0.6229, 0.8742, 0.4254], ["As", 0.9048, 0.6287, 0.4283], ["Ga", 0.9983, 0.2559, 0.3822], ["In", 0.2511, 0.001, 0.3801], ["Ga", 0.0049, 0.7565, 0.3791], ["In", 0.2429, 0.4929, 0.3803], ["Ga", 0.4997, 0.2505, 0.3785], ["In", 0.7578, 0.0077, 0.3814], ["Ga", 0.505, 0.7526, 0.3777], ["In", 0.7572, 0.5019, 0.3815], ["As", 0.1151, 0.125, 0.3322], ["As", 0.385, 0.375, 0.3322], ["As", 0.1151, 0.625, 0.3322], ["As", 0.385, 0.875, 0.3322], ["As", 0.6151, 0.125, 0.3322], ["As", 0.885, 0.375, 0.3322], ["As", 0.6151, 0.625, 0.3322], ["As", 0.885, 0.875, 0.3322], ["Ga", 0.0, 0.0, 0.2847], ["In", 0.25, 0.25, 0.2847], ["Ga", 0.0, 0.5, 0.2847], ["In", 0.25, 0.75, 0.2847], ["Ga", 0.5, 0.0, 0.2847], ["In", 0.75, 0.25, 0.2847], ["Ga", 0.5, 0.5, 0.2847], ["In", 0.75, 0.75, 0.2847], ["As", 0.1151, 0.375, 0.2373], ["As", 0.385, 0.125, 0.2373], ["As", 0.1151, 0.875, 0.2373], ["As", 0.385, 0.625, 0.2373], ["As", 0.6151, 0.375, 0.2373], ["As", 0.885, 0.125, 0.2373], ["As", 0.6151, 0.875, 0.2373], ["As", 0.885, 0.625, 0.2373], ["Ga", 0.0, 0.25, 0.1898], ["In", 0.25, 0.0, 0.1898], ["Ga", 0.0, 0.75, 0.1898], ["In", 0.25, 0.5, 0.1898], ["Ga", 0.5, 0.25, 0.1898], ["In", 0.75, 0.0, 0.1898], ["Ga", 0.5, 0.75, 0.1898], ["In", 0.75, 0.5, 0.1898], ["As", 0.1151, 0.125, 0.1424], ["As", 0.385, 0.375, 0.1424], ["As", 0.1151, 0.625, 0.1424], ["As", 0.385, 0.875, 0.1424], ["As", 0.6151, 0.125, 0.1424], ["As", 0.885, 0.375, 0.1424], ["As", 0.6151, 0.625, 0.1424], ["As", 0.885, 0.875, 0.1424], ["Ga", 0.0059, 0.9962, 0.0943], ["In", 0.2506, 0.2477, 0.0937], ["Ga", 0.9931, 0.5083, 0.0928], ["In", 0.2524, 0.7476, 0.0943], ["Ga", 0.4963, 0.0033, 0.096], ["In", 0.7571, 0.2484, 0.0931], ["Ga", 0.5027, 0.4985, 0.0948], ["In", 0.7486, 0.7525, 0.0947], ["As", 0.1147, 0.3782, 0.0467], ["As", 0.38, 0.1149, 0.0452], ["As", 0.1178, 0.8661, 0.0456], ["As", 0.3798, 0.6154, 0.0444], ["As", 0.623, 0.3822, 0.0463], ["As", 0.9044, 0.1289, 0.045], ["As", 0.6064, 0.8794, 0.0496], ["As", 0.8796, 0.6373, 0.0436], ["Ga", 0.0336, 0.2476, 0.9925], ["In", 0.2245, 0.0059, 0.9946], ["Ga", 0.9959, 0.7614, 0.9898], ["In", 0.268, 0.4661, 0.9961], ["Ga", 0.4963, 0.2531, 0.0067], ["In", 0.757, 0.999, 0.0077], ["Ga", 0.4883, 0.7475, 0.0007], ["In", 0.7214, 0.5381, 0.9954], ["Hf", 0.4871, 0.7321, 0.7411], ["Hf", 0.6118, 0.551, 0.6643], ["O", 0.6877, 0.5078, 0.5577], ["Hf", 0.016, 0.9624, 0.7196], ["O", 0.3467, 0.2067, 0.8974], ["O", 0.873, 0.4267, 0.6046], ["O", 0.146, 0.068, 0.6912], ["O", 0.514, 0.897, 0.723], ["Hf", 0.4952, 0.9421, 0.6531], ["Hf", 0.7555, 0.055, 0.6752], ["Hf", 0.19, 0.1374, 0.9042], ["O", 0.19, 0.4859, 0.9366], ["O", 0.2507, 0.5927, 0.82], ["O", 0.5646, 0.2016, 0.9559], ["O", 0.6276, 0.7585, 0.8739], ["O", 0.3621, 0.0611, 0.7654], ["N", 0.4732, 0.4939, 0.5211], ["O", 0.7463, 0.7139, 0.5403], ["Hf", 0.2084, 0.941, 0.6417], ["Hf", 0.3009, 0.4851, 0.5402], ["Hf", 0.6302, 0.8139, 0.9335], ["O", 0.9336, 0.9736, 0.7784], ["Hf", 0.5732, 0.1068, 0.5648], ["Hf", 0.345, 0.8458, 0.9013], ["O", 0.0965, 0.8405, 0.682], ["N", 0.6707, 0.2675, 0.5479], ["O", 0.353, 0.2458, 0.6624], ["Hf", 0.0113, 0.4991, 0.9263], ["O", 0.3464, 0.0115, 0.6784], ["Hf", 0.2743, 0.5714, 0.883], ["Hf", 0.8025, 0.6031, 0.7383], ["Hf", 0.843, 0.33, 0.7162], ["O", 0.6642, 0.9017, 0.6585], ["Hf", 0.1884, 0.7155, 0.7855], ["Hf", 0.1237, 0.4188, 0.7289], ["N", 0.0017, 0.33, 0.686], ["O", 0.4009, 0.4609, 0.8818], ["O", 0.525, 0.614, 0.6069], ["Hf", 0.2649, 0.9551, 0.8063], ["O", 0.6007, 0.0664, 0.5024], ["O", 0.4712, 0.2253, 0.7312], ["Hf", 0.4317, 0.405, 0.758], ["Hf", 0.8838, 0.8283, 0.8132], ["O", 0.6602, 0.5231, 0.8463], ["O", 0.7429, 0.924, 0.812], ["Hf", 0.3676, 0.6688, 0.6291], ["Hf", 0.5375, 0.0607, 0.7442], ["O", 0.7923, 0.0904, 0.9494], ["O", 0.045, 0.0045, 0.6233], ["O", 0.903, 0.6876, 0.6995], ["O", 0.9798, 0.3242, 0.9443], ["O", 0.0113, 0.0965, 0.9048], ["O", 0.8074, 0.1078, 0.8609], ["O", 0.0062, 0.9053, 0.9622], ["Hf", 0.0347, 0.1697, 0.6497], ["O", 0.7109, 0.106, 0.6096], ["O", 0.0278, 0.705, 0.8168], ["O", 0.3359, 0.7751, 0.7631], ["Hf", 0.4149, 0.1546, 0.8379], ["O", 0.738, 0.2447, 0.6727], ["O", 0.262, 0.3162, 0.5327], ["O", 0.7096, 0.0584, 0.7389], ["O", 0.4577, 0.6386, 0.6853], ["O", 0.9115, 0.4398, 0.8649], ["O", 0.6276, 0.9756, 0.8973], ["Hf", 0.0699, 0.6662, 0.6778], ["Hf", 0.9862, 0.9001, 0.574], ["N", 0.0119, 0.6653, 0.9435], ["Hf", 0.5929, 0.6359, 0.5442], ["O", 0.366, 0.833, 0.6361], ["O", 0.3216, 0.6489, 0.5676], ["O", 0.9447, 0.9749, 0.5214], ["O", 0.9884, 0.7367, 0.5538], ["O", 0.148, 0.2779, 0.6178], ["Hf", 0.4669, 0.3359, 0.9161], ["O", 0.6023, 0.4343, 0.9322], ["O", 0.2476, 0.9798, 0.9267], ["O", 0.8623, 0.9098, 0.6958], ["O", 0.3896, 0.1302, 0.5433], ["O", 0.1975, 0.6916, 0.6345], ["N", 0.3754, 0.8915, 0.5033], ["Hf", 0.1308, 0.2425, 0.8114], ["N", 0.4093, 0.9466, 0.8487], ["O", 0.1719, 0.8714, 0.5752], ["O", 0.9722, 0.1935, 0.8169], ["O", 0.1555, 0.1631, 0.9706], ["O", 0.1387, 0.8975, 0.7642], ["O", 0.8285, 0.6639, 0.7974], ["Hf", 0.134, 0.6629, 0.5713], ["O", 0.7433, 0.6334, 0.6314], ["N", 0.2216, 0.1037, 0.8354], ["O", 0.7453, 0.4706, 0.7024], ["O", 0.8291, 0.5175, 0.9412], ["Hf", 0.7865, 0.7852, 0.6592], ["N", 0.1792, 0.609, 0.506], ["O", 0.6244, 0.3953, 0.6283], ["O", 0.6218, 0.6762, 0.9742], ["O", 0.4089, 0.6867, 0.8751], ["Hf", 0.6703, 0.1436, 0.9084], ["O", 0.1302, 0.5037, 0.6715], ["O", 0.778, 0.8715, 0.9576], ["O", 0.5614, 0.7671, 0.7984], ["O", 0.5248, 0.4202, 0.7011], ["O", 0.5673, 0.0747, 0.808], ["Hf", 0.9346, 0.2363, 0.8821], ["O", 0.1641, 0.0748, 0.5023], ["O", 0.1108, 0.615, 0.7401], ["Hf", 0.8998, 0.9664, 0.9208], ["Hf", 0.7357, 0.4485, 0.8951], ["Hf", 0.5285, 0.2708, 0.6679], ["Hf", 0.9794, 0.5309, 0.8156], ["O", 0.2269, 0.7226, 0.9154], ["Hf", 0.8543, 0.5934, 0.5735], ["Hf", 0.0688, 0.7443, 0.8869], ["O", 0.6628, 0.6805, 0.7119], ["O", 0.4868, 0.5624, 0.7786], ["Hf", 0.5364, 0.6309, 0.838], ["O", 0.9107, 0.4732, 0.7573], ["O", 0.3831, 0.296, 0.8057], ["Hf", 0.0419, 0.4233, 0.624], ["O", 0.2907, 0.4359, 0.732], ["O", 0.9935, 0.6078, 0.6196], ["N", 0.4618, 0.8369, 0.9511], ["O", 0.5655, 0.0948, 0.6767], ["O", 0.0951, 0.4151, 0.7959], ["O", 0.9397, 0.5239, 0.5265], ["Hf", 0.5521, 0.3903, 0.568], ["O", 0.2578, 0.0706, 0.6028], ["O", 0.083, 0.5687, 0.8722], ["Hf", 0.312, 0.2412, 0.5924], ["O", 0.2017, 0.8272, 0.8441], ["O", 0.9233, 0.2063, 0.6054], ["O", 0.3938, 0.3492, 0.9759], ["O", 0.3814, 0.41, 0.5932], ["O", 0.1107, 0.2815, 0.875], ["O", 0.4963, 0.2318, 0.6024], ["O", 0.5489, 0.23, 0.8712], ["O", 0.7719, 0.286, 0.8991], ["O", 0.6053, 0.6413, 0.4792], ["Hf", 0.8162, 0.0956, 0.7954], ["Hf", 0.2803, 0.9969, 0.5406], ["Hf", 0.2959, 0.1521, 0.7128], ["N", 0.9297, 0.8512, 0.8734], ["Hf", 0.774, 0.2765, 0.6048], ["O", 0.8585, 0.8471, 0.6094], ["O", 0.1542, 0.4922, 0.5807], ["O", 0.1761, 0.2456, 0.7464], ["Hf", 0.5832, 0.9114, 0.8383], ["O", 0.799, 0.2483, 0.7679], ["O", 0.5117, 0.9688, 0.5917], ["O", 0.92, 0.1103, 0.696]]}, "structure_after_r2scan": {"lattice_angstrom": [[11.782, 0.0, 0.0], [0.0, 11.782, 0.0], [0.0, 0.0, 31.033]], "sites_fractional": [["Ga", 0.0203, 0.0078, 0.4751], ["In", 0.2353, 0.2198, 0.4755], ["Ga", 0.0347, 0.5386, 0.4835], ["In", 0.2686, 0.7446, 0.4774], ["Ga", 0.4835, 0.9694, 0.4732], ["In", 0.7038, 0.209, 0.4849], ["Ga", 0.5092, 0.51, 0.4633], ["In", 0.7485, 0.7338, 0.4732], ["As", 0.1075, 0.3703, 0.434], ["As", 0.3887, 0.1221, 0.4275], ["As", 0.1178, 0.8659, 0.4294], ["As", 0.3804, 0.6252, 0.4206], ["As", 0.6188, 0.36, 0.4278], ["As", 0.8824, 0.1326, 0.4352], ["As", 0.6192, 0.8692, 0.4264], ["As", 0.9011, 0.627, 0.429], ["Ga", 0.9964, 0.2526, 0.3823], ["In", 0.2481, 0.9976, 0.3813], ["Ga", 0.002, 0.7535, 0.3793], ["In", 0.2402, 0.4897, 0.381], ["Ga", 0.4977, 0.2482, 0.3789], ["In", 0.7547, 0.004, 0.3824], ["Ga", 0.5023, 0.7496, 0.3782], ["In", 0.7547, 0.499, 0.3827], ["As", 0.1151, 0.125, 0.3322], ["As", 0.385, 0.375, 0.3322], ["As", 0.1151, 0.625, 0.3322], ["As", 0.385, 0.875, 0.3322], ["As", 0.6151, 0.125, 0.3322], ["As", 0.885, 0.375, 0.3322], ["As", 0.6151, 0.625, 0.3322], ["As", 0.885, 0.875, 0.3322], ["Ga", 0.0, 0.0, 0.2847], ["In", 0.25, 0.25, 0.2847], ["Ga", 0.0, 0.5, 0.2847], ["In", 0.25, 0.75, 0.2847], ["Ga", 0.5, 0.0, 0.2847], ["In", 0.75, 0.25, 0.2847], ["Ga", 0.5, 0.5, 0.2847], ["In", 0.75, 0.75, 0.2847], ["As", 0.1151, 0.375, 0.2373], ["As", 0.385, 0.125, 0.2373], ["As", 0.1151, 0.875, 0.2373], ["As", 0.385, 0.625, 0.2373], ["As", 0.6151, 0.375, 0.2373], ["As", 0.885, 0.125, 0.2373], ["As", 0.6151, 0.875, 0.2373], ["As", 0.885, 0.625, 0.2373], ["Ga", 0.0, 0.25, 0.1898], ["In", 0.25, 0.0, 0.1898], ["Ga", 0.0, 0.75, 0.1898], ["In", 0.25, 0.5, 0.1898], ["Ga", 0.5, 0.25, 0.1898], ["In", 0.75, 0.0, 0.1898], ["Ga", 0.5, 0.75, 0.1898], ["In", 0.75, 0.5, 0.1898], ["As", 0.1151, 0.125, 0.1424], ["As", 0.385, 0.375, 0.1424], ["As", 0.1151, 0.625, 0.1424], ["As", 0.385, 0.875, 0.1424], ["As", 0.6151, 0.125, 0.1424], ["As", 0.885, 0.375, 0.1424], ["As", 0.6151, 0.625, 0.1424], ["As", 0.885, 0.875, 0.1424], ["Ga", 0.0022, 0.9993, 0.0948], ["In", 0.2476, 0.2513, 0.0935], ["Ga", 0.9933, 0.5073, 0.0935], ["In", 0.2496, 0.7486, 0.0933], ["Ga", 0.4952, 0.0046, 0.0963], ["In", 0.754, 0.2503, 0.0928], ["Ga", 0.5011, 0.4987, 0.094], ["In", 0.7458, 0.7542, 0.0954], ["As", 0.1103, 0.3791, 0.0454], ["As", 0.3805, 0.1197, 0.0456], ["As", 0.112, 0.8726, 0.045], ["As", 0.3757, 0.6129, 0.0435], ["As", 0.6201, 0.3812, 0.0448], ["As", 0.8997, 0.1284, 0.0447], ["As", 0.6036, 0.8795, 0.05], ["As", 0.8755, 0.6326, 0.0461], ["Ga", 0.0265, 0.2445, 0.9925], ["In", 0.2288, 0.0121, 0.9968], ["Ga", 0.9918, 0.7549, 0.995], ["In", 0.2624, 0.4651, 0.9932], ["Ga", 0.4929, 0.2557, 0.0037], ["In", 0.7529, 0.9973, 0.007], ["Ga", 0.4901, 0.7443, 0.0023], ["In", 0.7234, 0.5336, 0.9948], ["Hf", 0.4786, 0.722, 0.7442], ["Hf", 0.6026, 0.5402, 0.6668], ["O", 0.6802, 0.4976, 0.5588], ["Hf", 0.0092, 0.951, 0.72], ["O", 0.3395, 0.2059, 0.8975], ["O", 0.8632, 0.4163, 0.6051], ["O", 0.1378, 0.0571, 0.6912], ["O", 0.5076, 0.8861, 0.7251], ["Hf", 0.4871, 0.9309, 0.6555], ["Hf", 0.7467, 0.0409, 0.677], ["Hf", 0.1853, 0.1321, 0.9054], ["O", 0.1869, 0.4782, 0.9323], ["O", 0.2277, 0.5855, 0.8204], ["O", 0.5569, 0.1967, 0.9537], ["O", 0.6163, 0.7422, 0.8767], ["O", 0.3544, 0.0529, 0.768], ["N", 0.4669, 0.4839, 0.5219], ["O", 0.738, 0.7048, 0.5419], ["Hf", 0.202, 0.9298, 0.6428], ["Hf", 0.2938, 0.4748, 0.5412], ["Hf", 0.6311, 0.8065, 0.9342], ["O", 0.9264, 0.9573, 0.779], ["Hf", 0.5662, 0.0963, 0.5668], ["Hf", 0.3425, 0.8422, 0.9044], ["O", 0.0877, 0.8295, 0.6822], ["N", 0.663, 0.258, 0.5495], ["O", 0.3455, 0.232, 0.664], ["Hf", 0.0042, 0.4934, 0.9261], ["O", 0.3377, 0.9995, 0.6807], ["Hf", 0.2625, 0.5769, 0.8824], ["Hf", 0.797, 0.5863, 0.74], ["Hf", 0.8356, 0.3154, 0.7171], ["O", 0.6559, 0.8882, 0.6594], ["Hf", 0.1771, 0.7108, 0.7839], ["Hf", 0.107, 0.4066, 0.7291], ["N", 0.9913, 0.3153, 0.6852], ["O", 0.4036, 0.4725, 0.878], ["O", 0.5172, 0.6003, 0.6083], ["Hf", 0.2555, 0.9425, 0.8098], ["O", 0.5945, 0.0592, 0.5037], ["O", 0.4652, 0.2154, 0.7331], ["Hf", 0.4165, 0.3935, 0.7587], ["Hf", 0.873, 0.8073, 0.8127], ["O", 0.6485, 0.5068, 0.8455], ["O", 0.7329, 0.9101, 0.8111], ["Hf", 0.3597, 0.6584, 0.6307], ["Hf", 0.5297, 0.0502, 0.7465], ["O", 0.7829, 0.0863, 0.9487], ["O", 0.0373, 0.9925, 0.6232], ["O", 0.8955, 0.674, 0.701], ["O", 0.9715, 0.3196, 0.9442], ["O", 0.0063, 0.0873, 0.9069], ["O", 0.8096, 0.0846, 0.8631], ["O", 0.0118, 0.8768, 0.9489], ["Hf", 0.0267, 0.1571, 0.6492], ["O", 0.7038, 0.0944, 0.6109], ["O", 0.0125, 0.7005, 0.8033], ["O", 0.3315, 0.7718, 0.767], ["Hf", 0.4048, 0.1427, 0.8383], ["O", 0.7291, 0.2329, 0.674], ["O", 0.2542, 0.3062, 0.5337], ["O", 0.7026, 0.0485, 0.7404], ["O", 0.4501, 0.632, 0.687], ["O", 0.9093, 0.4317, 0.8646], ["O", 0.6282, 0.9633, 0.8975], ["Hf", 0.0611, 0.6547, 0.6779], ["Hf", 0.9786, 0.8882, 0.5744], ["N", 0.014, 0.6475, 0.9533], ["Hf", 0.5855, 0.6258, 0.5457], ["O", 0.3588, 0.8226, 0.6365], ["O", 0.3146, 0.6381, 0.5689], ["O", 0.9379, 0.9644, 0.5217], ["O", 0.9843, 0.7271, 0.5529], ["O", 0.1409, 0.2656, 0.6182], ["Hf", 0.46, 0.3369, 0.9123], ["O", 0.6006, 0.423, 0.93], ["O", 0.2475, 0.9776, 0.9298], ["O", 0.8536, 0.8971, 0.6973], ["O", 0.3814, 0.12, 0.5443], ["O", 0.1907, 0.6786, 0.6357], ["N", 0.3695, 0.8854, 0.5034], ["Hf", 0.1299, 0.2354, 0.8122], ["N", 0.4037, 0.9402, 0.8507], ["O", 0.1646, 0.8606, 0.5756], ["O", 0.971, 0.1803, 0.8181], ["O", 0.1505, 0.1626, 0.9718], ["O", 0.1361, 0.8926, 0.764], ["O", 0.8168, 0.637, 0.8008], ["Hf", 0.1269, 0.652, 0.5722], ["O", 0.7351, 0.6198, 0.6332], ["N", 0.2156, 0.0942, 0.838], ["O", 0.734, 0.4545, 0.7064], ["O", 0.8234, 0.5146, 0.939], ["Hf", 0.7785, 0.7716, 0.6614], ["N", 0.1743, 0.5988, 0.5066], ["O", 0.6165, 0.3847, 0.6303], ["O", 0.6227, 0.6721, 0.9767], ["O", 0.3935, 0.6901, 0.873], ["Hf", 0.6612, 0.1365, 0.9071], ["O", 0.1152, 0.4899, 0.6715], ["O", 0.7817, 0.8669, 0.959], ["O", 0.5532, 0.7498, 0.8011], ["O", 0.5108, 0.4108, 0.702], ["O", 0.5609, 0.0617, 0.8098], ["Hf", 0.9319, 0.2259, 0.8818], ["O", 0.1581, 0.0667, 0.5025], ["O", 0.1202, 0.6079, 0.7367], ["Hf", 0.8864, 0.9603, 0.916], ["Hf", 0.7339, 0.4385, 0.8927], ["Hf", 0.5206, 0.26, 0.6696], ["Hf", 0.9792, 0.5279, 0.8165], ["O", 0.2248, 0.7197, 0.9209], ["Hf", 0.8458, 0.5825, 0.5747], ["Hf", 0.0592, 0.7563, 0.9026], ["O", 0.6576, 0.6674, 0.7139], ["O", 0.4686, 0.5509, 0.7804], ["Hf", 0.5202, 0.6108, 0.8406], ["O", 0.9209, 0.4645, 0.7535], ["O", 0.3591, 0.2832, 0.8056], ["Hf", 0.0332, 0.41, 0.6237], ["O", 0.2773, 0.4193, 0.7316], ["O", 0.9859, 0.5969, 0.6189], ["N", 0.4635, 0.8312, 0.952], ["O", 0.5574, 0.083, 0.6785], ["O", 0.0903, 0.406, 0.7976], ["O", 0.932, 0.5149, 0.5272], ["Hf", 0.5452, 0.3812, 0.5697], ["O", 0.251, 0.0595, 0.6042], ["O", 0.0615, 0.5873, 0.8743], ["Hf", 0.3044, 0.2303, 0.594], ["O", 0.1847, 0.8207, 0.8477], ["O", 0.9172, 0.1972, 0.6044], ["O", 0.3905, 0.3511, 0.9729], ["O", 0.373, 0.3993, 0.5942], ["O", 0.1052, 0.2732, 0.876], ["O", 0.4891, 0.2217, 0.6038], ["O", 0.5401, 0.2245, 0.8694], ["O", 0.7652, 0.2739, 0.8937], ["O", 0.6007, 0.6326, 0.4805], ["Hf", 0.8123, 0.0781, 0.7964], ["Hf", 0.2725, 0.9872, 0.5414], ["Hf", 0.2865, 0.1403, 0.7148], ["N", 0.9127, 0.8315, 0.8729], ["Hf", 0.767, 0.2654, 0.6065], ["O", 0.8556, 0.8281, 0.6114], ["O", 0.1465, 0.4807, 0.5809], ["O", 0.1608, 0.2316, 0.7464], ["Hf", 0.5766, 0.895, 0.8393], ["O", 0.7982, 0.2335, 0.7694], ["O", 0.5038, 0.96, 0.5941], ["O", 0.9116, 0.097, 0.6955]]}, "definitions": "The barrier for holes is the channel's valence edge less the insulator's, and that for electrons is the insulator's conduction edge less the channel's. By our own rule, the glass's valence edge passes over one filled level for every 20 anions, which in oxides usually puts it 0.2 to 0.7 eV under the highest, and with nitrogen can put it further. Its conduction edge passes over up to as many empty levels that are spread over fewer than ten atoms.", "run_times": ["r²SCAN and HSE06 on the channel's crystal in our DFT code (8 atoms): 279 s on 16 vCPUs (AMD EPYC).", "melt, quench and vibrations of the glass with PET-MAD, 6 runs (99 atoms): 1,754 to 2,446 s each on 4 vCPUs (AMD EPYC).", "r²SCAN relaxation of the glass in our DFT code, 6 runs (99 atoms): 129 to 827 s each on 16 vCPUs (AMD EPYC, Intel Xeon).", "levels of the glass in our DFT code, once with HSE06 and twice with dielectric-dependent PBE0, 6 runs (99 atoms): 423 to 873 s each on 16 vCPUs (AMD EPYC, Intel Xeon).", "melt and quench of the insulator on the channel with PET-MAD, 10 runs (239 atoms): 959 to 1,189 s each on 16 vCPUs (AMD EPYC, Intel Xeon).", "r²SCAN relaxation of the stack in our DFT code, 10 runs (239 atoms): 386 to 978 s each on 16 vCPUs (AMD EPYC, Intel Xeon)."]}